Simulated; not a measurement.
{"formula": "AgS2", "space_group": "C2/m", "property": "lattice thermal conductivity", "of": {"temperature_K": 300}, "method": {"name": "the phonons' Boltzmann equation with three-phonon, four-phonon and isotope scattering, and wave-like tunnelling between branches, on forces from r²SCAN+rVV10", "program": "The DFT code, phono3py 4.13 and FourPhonon 1.3, with our own scripts for the force constants", "known_error": "In our test of r²SCAN+rVV10 near 300 K on 14 crystals of layers or chains, and none of molecules, it was typically a factor of 1.4 from the measured value, and mostly too high."}, "notes": ["The conductivity is a mean over directions, for the perfect lattice as it is at 0 K, whether or not that survives to this temperature.", "The force constants were fitted to the forces in 244 randomly displaced supercells, with Born charges found by perturbation theory with r²SCAN.", "Across weak bonds the value is the least sure: in three layered crystals, other random supercells moved it by 11 to 24%, and the ratio of the best direction to the worst by up to 37%.", "The strongest bonds set the cubic forces' share, which says little of a loosely held atom.", "The carriers' medians are weighted by the heat that each mode carries, and that of the free path needn't be the product of the other two. These medians follow whichever modes still carry the heat, so more scattering can raise them.", "The carriers' speed along a direction is only its part that way, and the figures that name no direction are of the mean.", "Branches are counted from the lowest at each wavevector.", "The phonons' mesh has 2,142 wavevectors, and a listed mode's share of the heat is that of all its equivalent wavevectors together. The modes nearest Γ also stand for the longer waves that the mesh misses, so their shares, and those of the lowest frequencies, depend on the mesh. The four-phonon rates are sampled at random, so the lifetime and share of a mode that is scattered mostly that way can be far off.", "Tunnelling between branches is in the conductivity, and is left out of the shares of the heat and of the medians.", "An element's sites are numbered in the order in which the structure lists them.", "Wavevectors q are in the reciprocal axes of the conventional cell.", "The remaining notes are on the crystal's structure and ground state.", "r²SCAN+rVV10 puts Cu's and Ag's filled d levels too high, so such a compound's gap is typically 0.6 to 1.1 eV too narrow, and can close."], "caution": "Some of these results are doubtful; see the notes after them.", "structure": {"cell": {"a": 10.603, "b": 3.672, "c": 7.684, "beta": 123}, "sites": [["Ag", "4i", 0.1318, 0, 0.494], ["S", "4i", 0.2974, 0, 0.2375], ["S", "4i", 0.4849, 0, 0.2282]], "relaxed_in": "r²SCAN+rVV10", "starting_structure": "a calculated one from the Alexandria database"}, "values": {"conductivity_W_per_m_K": 3.3, "conductivity_by_axis_W_per_m_K": {"a": 1.8, "b": 7.0, "c": 1.2}, "principal_conductivities_W_per_m_K": [0.98, 1.8, 7.0], "isotopically_pure_conductivity_W_per_m_K": 3.3, "conductivity_in_100_nm_grains_W_per_m_K": 2.6, "conductivity_by_axis_within_one_100_nm_grain_W_per_m_K": {"a": 1.4, "b": 5.5, "c": 0.89}, "frequency_below_which_heat_is_carried_in_100_nm_grains_cm-1": {"50%": 50, "90%": 88}, "percent_of_heat_by_the_lowest_three_branches_in_100_nm_grains": 74, "lattice_thermal_diffusivity_mm2_per_s": 1.8, "isochoric_heat_capacity_MJ_per_m3_K": 1.8, "heat_carriers": {"median_free_path_nm": 21, "median_speed_km_per_s": 1.8, "median_lifetime_ps": 11, "percent_of_heat_capacity_that_carries_half_the_heat": 3.2}, "heat_carriers_along_the_best_direction": {"median_speed_km_per_s": 1.7, "median_lifetime_ps": 9.7, "percent_of_heat_capacity_that_carries_half_the_heat": 2.7}, "heat_carriers_along_the_worst_direction": {"median_speed_km_per_s": 1.1, "median_lifetime_ps": 19, "percent_of_heat_capacity_that_carries_half_the_heat": 0.34}, "frequency_below_which_heat_is_carried_cm-1": {"50%": 46, "90%": 82}, "percent_of_heat_by_frequency_cm-1": {"0 to 20": 11, "20 to 40": 31, "40 to 60": 29, "60 to 80": 18, "80 to 100": 5, "100 to 120": 2, "over 120": 5}, "percent_of_heat_by_branch": {"1": 25, "2": 29, "3": 24, "4": 12, "5": 3, "6": 2, "7 to 18": 4}, "modes_that_carry_the_most_heat": [{"branch": 3, "at": "q = (0, 1/17, 0)", "equivalent_wavevectors": 2, "frequency_cm-1": 24, "speed_km_per_s": 4.3, "lifetime_ps": 80, "percent_of_heat": 3.0}, {"branch": 3, "at": "q = (0, 1/17, 1/9)", "equivalent_wavevectors": 4, "frequency_cm-1": 27, "speed_km_per_s": 3.8, "lifetime_ps": 30, "percent_of_heat": 1.4}, {"branch": 3, "at": "q = (1/7, 1/17, −1/9)", "equivalent_wavevectors": 4, "frequency_cm-1": 25, "speed_km_per_s": 4.0, "lifetime_ps": 24, "percent_of_heat": 1.3}, {"branch": 3, "at": "q = (1/7, 0, 0)", "equivalent_wavevectors": 2, "frequency_cm-1": 17, "speed_km_per_s": 3.8, "lifetime_ps": 40, "percent_of_heat": 1.1}, {"branch": 3, "at": "q = (1/7, 1/17, 0)", "equivalent_wavevectors": 4, "frequency_cm-1": 26, "speed_km_per_s": 3.9, "lifetime_ps": 20, "percent_of_heat": 1.0}, {"branch": 3, "at": "q = (1/7, 0, −1/9)", "equivalent_wavevectors": 2, "frequency_cm-1": 19, "speed_km_per_s": 3.8, "lifetime_ps": 33, "percent_of_heat": 0.9}, {"branch": 3, "at": "q = (0, 0, 1/9)", "equivalent_wavevectors": 2, "frequency_cm-1": 15, "speed_km_per_s": 2.5, "lifetime_ps": 57, "percent_of_heat": 0.7}, {"branch": 2, "at": "q = (1/7, 1/17, −2/9)", "equivalent_wavevectors": 4, "frequency_cm-1": 21, "speed_km_per_s": 3.1, "lifetime_ps": 24, "percent_of_heat": 0.6}], "heat_capacity_weighted_anharmonic_linewidth_percent_of_frequency": 2.6, "cubic_forces_at_classical_thermal_displacements_percent_of_harmonic": 21, "four_phonon_percent_of_heat_carrying_phonons_scattering": 22, "tunnelling_percent_of_conductivity": 3}, "ground_state": {"method": "r²SCAN+rVV10", "program": "dft", "energy_above_hull_meV_per_atom": 91, "magnetic_order": "none"}, "notes_on_the_results": {"notes": ["The direction of the lowest principal value lies 1° from the normal to a and b.", "The conductivity would be 38% higher without four-phonon scattering, and 8% lower in the relaxation-time approximation.", "Our own correction for the longest sound waves, which phono3py's mesh samples poorly, gives 6% of the conductivity.", "The grains' walls are taken to scatter every phonon. The conductivity in grains includes 0.09 W/(m K) of tunnelling, which was calculated again with the walls' scattering added to the modes' widths. The values by axis within one grain include tunnelling.", "By the fitted force constants, the lowest optical mode at Γ is 43 cm⁻¹, with 53% of its kinetic energy on Ag and 47% on S (25% on S2 and 23% on S1); and the lowest mode of the waves that double the cell, at q = (0, 0, 1/2), is 19 cm⁻¹, moving the atoms mostly along a, with 66% of its kinetic energy on Ag and 34% on S (17% on S2 and 17% on S1). Under 40 cm⁻¹ the fit can be off by tens of cm⁻¹, and can hide a weak instability. A mode can be low because its atoms are heavy, so these shares needn't show which atom is held most loosely.", "The fitted force constants give no imaginary phonon.", "Its harmonic spectrum, by frozen waves, leaves it unsettled whether any mode is imaginary.", "The remaining notes are on the crystal's structure and ground state.", "The crystal lies 91 meV per atom above another structure of this formula, one built by analogy in space group Pa-3."]}, "run_times": {"this_property": ["Drawing of randomly displaced supercells: 1 s on 4 vCPUs (AMD EPYC).", "r²SCAN+rVV10 single point, 248 runs: from 4 s (18 atoms, 45 k-points) to 42 s (24 atoms, 45 k-points) on 16 vCPUs, summing to 41 min.", "r²SCAN DFPT permittivity and Born charges with their ground state (6 atoms, 300 k-points, 1,200-point k-mesh for the density and further k-points of its own for the field's response): 71 s on 16 vCPUs (Intel Xeon).", "phono3py and FourPhonon, phonon Boltzmann transport with three-phonon scattering and randomly sampled four-phonon processes, after a fit of force constants to given forces (6 atoms, 2,142 three-phonon q-points): 4.5 min on 16 vCPUs (AMD EPYC).", "Together these used 12 vCPU-hours."]}}